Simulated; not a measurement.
{"formula": "Tl3Ba2UTe6", "space_group": "C2/m", "property": "band gap", "method": {"name": "HSE06, without phonons or spin–orbit coupling", "program": "dft", "known_error": "We have no test on such magnets, and in our tests on four magnetic dioxides of actinides HSE06 missed the measured gap by 0.3 eV on average."}, "notes": ["Whether the gap is direct is judged in the zone of the magnetic cell, which is twice as large as the crystal's primitive cell and folds its bands.", "Spin–orbit coupling, which is left out, splits a partly filled f shell, and may change this gap markedly.", "The remaining notes are on the crystal's structure and ground state.", "A partly filled 5f shell has several states in r²SCAN, and a calculation can end in one that is up to 0.1 eV per atom above the lowest, with another gap and another ranking of the magnetic orders.", "The ground state's moments on uranium are the spins alone, without the orbital moments that spin–orbit coupling brings. The real moments on uranium, and their order, may be quite different, or they may vanish.", "r²SCAN+rVV10 can choose the wrong magnetic order, or give one to a crystal that really has none."], "caution": "The crystal's structure or ground state is in some doubt; see the notes after the results.", "values": {"band_gap_eV": 0.93, "gap_type": "indirect", "least_direct_gap_eV": 0.96, "band_gap_with_spin_orbit_eV": null}, "structure": {"cell": {"a": 8.35, "b": 14.288, "c": 8.277, "beta": 109.28}, "sites": [["Tl", "2a", 0, 0, 0], ["Tl", "4g", 0, 0.3297, 0], ["Ba", "4h", 0, 0.165, 0.5], ["U", "2d", 0, 0.5, 0.5], ["Te", "4i", 0.2876, 0, 0.7369], ["Te", "8j", 0.2219, 0.3536, 0.7261]], "relaxed_in": "r²SCAN+rVV10", "starting_structure": "a calculated one from the Alexandria database"}, "ground_state": {"method": "r²SCAN+rVV10", "program": "dft", "energy_above_hull_meV_per_atom": 28, "band_gap_eV": 0.78, "band_gap_with_spin_orbit_eV": 0.76, "magnetic_order": "antiferromagnetic"}, "notes_on_the_results": {"notes": ["HSE06 with spin–orbit coupling isn't set up here for magnets. The change that the coupling makes in r²SCAN+rVV10 would leave a gap of 0.91 eV, but what it does to this partly filled shell there needn't hold in HSE06.", "The remaining notes are on the crystal's structure and ground state.", "The ground state's band edges weren't searched for again with spin–orbit coupling, so its gap with that may be too wide."]}, "run_times": {"this_property": ["HSE06 single point with band energies, 2 runs (24 atoms, 9 k-points, bands at 7 k-points, spin-polarised): 18 to 26 min each on 32 vCPUs (Intel Xeon).", "PBEsol+U single point, 2 runs (24 atoms, 3 k-points, spin-polarised): 26 to 76 s each on 4 vCPUs (Intel Xeon).", "PBEsol+U search for the lowest filling of the orbitals (24 atoms, 3 k-points, spin-polarised, light settings): 5.9 min on 4 vCPUs (Intel Xeon).", "Together these used 24 vCPU-hours."]}}